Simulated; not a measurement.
{"formula": "Cd2GeSiAs4", "space_group": "I-4", "property": "point defect", "of": {"defect": "C on As's site"}, "method": {"name": "HSE06 supercell at one k-point, with the atoms held where r²SCAN+rVV10 left them after a search in PBEsol, and corrected for its size", "program": "VASP 6.6.1, with our DFT code for the band gap and the permittivities, and pydefect 0.10.1 for the correction", "known_error": "Only two deep acceptors' levels were checked, which were 0.06 and 0.13 eV deeper than measured."}, "notes": ["Charges from +1 to −1 were calculated, in a supercell of 48 atoms whose images lie 10.9 Å apart. There, at one mean-value k-point, away from Γ, VASP relaxed nine defect structures with PBEsol, and then, with r²SCAN+rVV10, the best at each charge that the defect held. A relaxation stops, often at its first step in the second functional, once it is predicted to gain under 4 meV more in the first or 8 meV in the second, and that gain is counted. One that runs out of steps may have up to 50 meV left. The size correction (after Kumagai and Oba) uses a static permittivity of 14.9 to 15.0 by axis.", "Only the nearest neighbours are listed, so longer bonds may be left out.", "A shallow level's depth isn't the hybrid's own, since the model takes its mass and permittivity from the study in r²SCAN."], "caution": "Some of these results are doubtful; see the notes after them.", "structure": {"cell": {"a": 5.927, "c": 11.061}, "sites": [["Cd", "2a", 0, 0, 0], ["Cd", "2c", 0, 0.5, 0.25], ["Ge", "2b", 0, 0, 0.5], ["Si", "2d", 0, 0.5, 0.75], ["As", "8g", 0.2158, 0.2557, 0.6278]], "relaxed_in": "r²SCAN+rVV10", "starting_structure": "a calculated one from the Open Quantum Materials Database"}, "values": {"host_band_gap_eV": 1.01, "stable_charges": [0, -1], "transition_levels": [{"charges": "0/-1", "above_valence_band_eV": 0.02, "below_conduction_band_eV": 0.99, "kind": "shallow acceptor"}]}, "ground_state": {"method": "r²SCAN+rVV10", "program": "our DFT code", "energy_above_hull_meV_per_atom": 0, "magnetic_order": "none"}, "notes_on_the_results": {"notes": ["VASP then ran HSE06 on two of the defect's structures and on the perfect cell, with the atoms held. Those are the states that were stable in r²SCAN or might become so, and the hybrid hasn't tested any other charge. The valence-band top is the perfect cell's highest level, moved by r²SCAN's step from its k-point to the true top, and the gap of 1.0 eV is HSE06's by our DFT code.", "As the Fermi level rises through the gap, the defect's charge goes from 0 to −1. (0/−1) is shallow: no deeper state of its hole was found, and a hydrogen-like model with a calculated band mass of 0.27 free-electron masses binds it by roughly 0.016 eV. No positive state was found to be stable in the gap.", "Counting from the valence-band top, the study from r²SCAN+rVV10's energies, in the same gap, has (0/−1) shallow, about 0.016 eV from the valence-band top by a hydrogen-like model.", "At a charge of −1, it has 1 Si at 1.85 Å, 1 Ge at 1.98 Å and 2 Cd at 2.29 Å, where As had 1 Si at 2.36 Å, 1 Ge at 2.44 Å and 2 Cd at 2.64 Å.", "In HSE06 some of the charge is in a band at a charge of 0, so that state is left out.", "These further numbers aren't settled. A state at a charge of 0 isn't counted, since some of the charge is in a band. If it is counted, then by HSE06's own states, at 0 and −1, (0/−1) lies 0.09 eV inside the valence band. The energy of so spread a hole depends on the cell. At its one k-point, the perfect crystal's highest filled level lies 0.40 eV below the valence-band top, and the hole gains up to 0.11 eV by exchange with itself.", "The remaining notes are on the crystal's structure and ground state.", "At its size, the gap in r²SCAN+rVV10 is typically 20 to 40% too narrow, by our tests, and can be under half the real one."]}, "run_times": {"this_property": ["Our DFT code, r²SCAN single point, 2 runs (8 atoms): 8 s (4×4×4 k-mesh) and 16 s (200 k-points) on 4 vCPUs (AMD EPYC).", "Our DFT code, r²SCAN single point with band energies, 3 runs (8 atoms): from 13 s (128 k-points, bands at 3 k-points) to 30 s (128 k-points, bands at 97 k-points) on 4 vCPUs (AMD EPYC), summing to 56 s.", "Our DFT code, HSE06 single point with band energies (8 atoms, 75 k-points, bands at 2 k-points): 71 s on 16 vCPUs (AMD EPYC).", "Our DFT code, r²SCAN DFPT Γ-point phonons, permittivity and Born charges with their ground state (8 atoms, 200 k-points, further k-points of its own for the field's response): 2.4 min on 16 vCPUs (AMD EPYC).", "pydefect, finite-size charge corrections, 9 runs: 1 to 3 s each on 4 vCPUs (AMD EPYC), summing to 22 s.", "Its runs, timed or not, include those on the perfect crystal, and the semilocal search for the defect's structures."]}}